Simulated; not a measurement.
{"formula": "ZrTeSe4", "space_group": "P2/m", "property": "phonon spectrum", "method": {"name": "harmonic phonons by finite displacements in r²SCAN+rVV10", "program": "The DFT code for the forces and phonopy 4.13 for the interpolation, with our own scripts for the force constants and sums", "known_error": "In our tests of r²SCAN on insulators without moments, the highest optical frequency at Γ, without any longitudinal shift, was typically 1.3% from the measured one (91 crystals) and the entropy at 298 K 1.2% (62), with nine in ten within about 6 and 4%, but one soft polar mode was 30% too low."}, "notes": ["The force constants are from frozen waves at 8 distinct wavevectors, on a superlattice that is at least 7 Å across.", "The LO–TO splitting is from Born charges and ε∞ found by perturbation theory with r²SCAN.", "The optical frequencies at Γ are without the shift of the longitudinal modes.", "The sums over the modes are given whether or not the crystal survives to each temperature, and leave out anharmonicity and thermal expansion.", "An instability between the calculated wavevectors could be missed, as could a weak one to a uniform strain.", "The Debye temperature is that of a Debye spectrum with the same mean frequency, and can lie far from the usual one, which rests on the sound waves.", "The dispersion's lines are in the reciprocal axes of the conventional cell, and run from Γ up to the wave that doubles the primitive cell. A point with * is interpolated, which is least sure for the lowest branches, and can make a real mode imaginary. At ζ = 0 the longitudinal modes have their shift for that direction. On a superlattice under 10 Å across, a low mode with * can be off by half or more, as one was in our test of HfVGe.", "Wavevectors q are in the reciprocal axes of the conventional cell.", "The values leave out spin–orbit coupling.", "The remaining notes are on the crystal's structure and ground state.", "Without spin–orbit coupling, a narrow gap in r²SCAN+rVV10 of a compound of Sb, Te, Hg or Tl can be too wide as well as too narrow.", "With spin–orbit coupling a gap in r²SCAN+rVV10 is usually too narrow, so it needn't be nearer the real one than the gap without."], "caution": "Some of these results are doubtful; see the notes after them.", "values": {"has_imaginary_modes": false, "highest_frequency_cm-1": 246, "optical_frequencies_at_gamma_cm-1": [45, 49, 91, 96, 104, 117, 138, 140, 143, 145, 160, 162, 188, 234, 240], "highest_longitudinal_frequency_at_gamma_cm-1": 246, "frequencies_at_zone_boundary_cm-1": {"q = (1/2, 0, 0)": [18, 23, 41, 44, 55, 86, 101, 108, 118, 139, 142, 143, 144, 158, 161, 186, 233, 244], "q = (1/2, 1/2, 1/2)": [38, 51, 58, 76, 79, 96, 103, 122, 137, 138, 144, 150, 156, 158, 165, 188, 229, 235], "q = (1/2, 0, 1/2)": [38, 39, 40, 56, 84, 85, 92, 111, 119, 140, 142, 147, 157, 183, 186, 215, 218, 229], "q = (0, 0, 1/2)": [38, 39, 40, 55, 84, 90, 97, 110, 117, 140, 141, 147, 156, 183, 191, 215, 219, 241], "q = (0, 1/2, 1/2)": [41, 56, 62, 78, 88, 96, 107, 126, 136, 137, 144, 151, 152, 157, 165, 186, 233, 234], "q = (0, 1/2, 0)": [43, 57, 57, 91, 95, 105, 123, 128, 138, 139, 142, 146, 162, 171, 184, 196, 198, 225], "q = (1/2, 1/2, 0)": [46, 59, 60, 97, 103, 105, 120, 123, 136, 138, 140, 148, 163, 175, 182, 193, 203, 224]}, "dispersion_cm-1": {"(ζ, 0, 0)": {"ζ = 0": [0, 0, 0, 45, 49, 91, 96, 105, 117, 138, 141, 143, 145, 160, 162, 188, 234, 246], "ζ = 1/8*": [8, 9, 16, 45, 50, 90, 98, 104, 117, 138, 141, 142, 145, 159, 162, 188, 234, 245], "ζ = 1/4*": [14, 17, 29, 44, 52, 88, 101, 103, 118, 139, 142, 142, 144, 159, 162, 187, 234, 244], "ζ = 3/8*": [17, 22, 38, 44, 54, 87, 101, 106, 118, 139, 142, 143, 144, 158, 161, 186, 233, 244], "ζ = 1/2": [18, 23, 41, 44, 55, 86, 101, 108, 118, 139, 142, 143, 144, 158, 161, 186, 233, 244]}, "(0, ζ, 0)": {"ζ = 0": [0, 0, 0, 45, 55, 96, 101, 105, 138, 140, 143, 145, 160, 162, 188, 216, 234, 240], "ζ = 1/8*": [18, 25, 45, 56, 76, 96, 106, 111, 136, 142, 144, 145, 155, 165, 185, 218, 226, 233], "ζ = 1/4*": [28, 45, 49, 90, 93, 107, 112, 129, 129, 142, 144, 145, 151, 175, 180, 207, 215, 222], "ζ = 3/8*": [37, 52, 59, 87, 104, 105, 123, 127, 137, 141, 143, 144, 157, 180, 185, 190, 201, 225], "ζ = 1/2": [43, 57, 57, 91, 95, 105, 123, 128, 138, 139, 142, 146, 162, 171, 184, 196, 198, 225]}, "(0, 0, ζ)": {"ζ = 0": [0, 0, 0, 45, 49, 91, 104, 117, 128, 138, 143, 145, 160, 162, 188, 211, 240, 242], "ζ = 1/8*": [12, 16, 28, 46, 50, 90, 104, 116, 126, 138, 143, 146, 159, 165, 187, 212, 237, 242], "ζ = 1/4*": [23, 30, 47, 50, 55, 88, 106, 114, 121, 139, 142, 148, 157, 174, 186, 215, 230, 242], "ζ = 3/8*": [32, 38, 45, 53, 76, 86, 104, 111, 117, 140, 142, 148, 156, 182, 186, 217, 221, 241], "ζ = 1/2": [38, 39, 40, 55, 84, 90, 97, 110, 117, 140, 141, 147, 156, 183, 191, 215, 219, 241]}}, "density_of_states": {"bin_width_cm-1": 20, "percent_of_modes": [0, 5, 11, 5, 9, 11, 13, 18, 7, 7, 5, 8, 0]}, "mean_frequency_cm-1": 130, "mean_frequency_by_element_cm-1": {"Zr": 137, "Te": 106, "Se": 134}, "debye_temperature_of_the_mean_frequency_K": 249, "widest_gap_cm-1": 0, "zero_point_energy_meV_per_atom": 24.2, "vibrational_free_energy_meV_per_atom": {"50 K": 23, "100 K": 17, "200 K": -8, "298 K": -44, "600 K": -199, "1000 K": -464}, "vibrational_entropy_J_per_K_mol_atoms": {"50 K": 6.1, "100 K": 16.1, "200 K": 30.7, "298 K": 40.1, "600 K": 57.2, "1000 K": 69.8}, "isochoric_heat_capacity_J_per_K_mol_atoms": {"50 K": 10.1, "100 K": 18.5, "200 K": 23.0, "298 K": 24.0, "600 K": 24.7, "1000 K": 24.9}, "isochoric_specific_heat_at_298_K_J_per_g_K": 0.269, "mean_on_site_force_constant_N_per_m": {"Zr": 128, "Te": 119, "Se": 93}, "rms_displacement_along_one_axis_at_298_K_Å": {"Zr": 0.114, "Te": 0.13, "Se": 0.105}, "rms_displacement_along_one_axis_at_0_K_Å": {"Zr": 0.044, "Te": 0.044, "Se": 0.044}, "rms_displacement_by_axis_at_298_K_Å": {"Zr": {"a": 0.138, "b": 0.095, "c": 0.104}, "Te": {"a": 0.16, "b": 0.111, "c": 0.112}, "Se": {"a": 0.109, "b": 0.095, "c": 0.11}}}, "structure": {"cell": {"a": 6.147, "b": 3.86, "c": 6.817, "beta": 90.52}, "sites": [["Zr", "1a", 0, 0, 0], ["Te", "1f", 0, 0.5, 0.5], ["Se", "2m", 0.259, 0, 0.3225], ["Se", "2n", 0.253, 0.5, 0.8403]], "relaxed_in": "r²SCAN+rVV10", "starting_structure": "a calculated one from the Alexandria database"}, "ground_state": {"method": "r²SCAN+rVV10", "program": "dft", "energy_above_hull_meV_per_atom": 65, "magnetic_order": "none"}, "notes_on_the_results": {"notes": ["The zone's boundary is listed only where a wave doubles the cell. The softest mode there has 45% of its kinetic energy on Te and 45% on Se, and moves the atoms mostly along b. Te moves furthest.", "The spectrum has no gap wider than 6 cm⁻¹.", "The displacements are rough, since they rest on long waves that slide layers, chains or molecules past one another."]}, "run_times": {"this_property": ["r²SCAN+rVV10 single point (6 atoms, 384 k-points): 27 s on 4 vCPUs (AMD EPYC).", "r²SCAN+rVV10 single point, 58 runs: from 13 s (6 atoms, 384 k-points) to 38 s (12 atoms, 192 k-points) on 16 vCPUs, summing to 22 min.", "r²SCAN DFPT permittivity and Born charges with their ground state (6 atoms, 144 k-points, 500-point k-mesh for the density and further k-points of its own for the field's response): 41 s on 16 vCPUs (AMD EPYC).", "phonopy, phonon spectrum and thermal properties from given force constants (6 atoms): 3 s on 4 vCPUs (AMD EPYC).", "phonopy, phonon density of states from given force constants (6 atoms): 2 s on 4 vCPUs (AMD EPYC).", "phonopy, phonon dispersion from given force constants (6 atoms): 2 s on 4 vCPUs (AMD EPYC).", "Together these used 6.1 vCPU-hours."]}}